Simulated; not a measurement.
{"formula": "Ba2PtCu6Ga", "space_group": "R-3m", "property": "orbital make-up of the electronic states", "method": {"name": "r²SCAN, with Löwdin's projections of the states", "program": "our DFT code", "known_error": "In our tests on 61 crystals, our DFT code and VASP agreed within 0.05 eV on a centre and 1 point on a share nine times in ten, but another choice of orbitals often changes a share by 10 to 60% of itself, and typically moves a centre by 0.1 eV, or by 0.3 for an early metal's d and 0.7 for a metal's p."}, "notes": ["Our DFT code projects the states on free atoms' orbitals, made orthogonal by Löwdin's method, and our own script averages over energy, so counts and shares are approximate.", "A shell's centre is the mean energy of the middle 80% of its filled states, over all its element's atoms, and its marks are the means around their 10% and 90% points. Its count includes its share of the bonds, so a formally empty shell has one too.", "Energies are from the Fermi level, and states are counted down to −12 eV, or −17 for Ba 5p, Ga 4s and Ga 4p. A shell may have gaps between its marks, so its centre is a mean and needn't be a level. Weight in a distant band can pull a mark far out, and the centre too.", "Densities of states are of both spins, and are converged to about 5%, except beside narrow peaks and in dips. Those at the Fermi level are averaged over about 0.1 eV, so beside a steep edge they take in its tail.", "The rest of the states lies in shells that aren't named, such as most elements' outer s, or in no orbital, as between the atoms. Most metals' empty p shells aren't projected on, so their neighbours' counts and shares take in part of that weight.", "The empty d shell of Ba is projected on for the shares, and not for the counts.", "The d shell of Ba is wide enough to take in part of the neighbours' states, so its weight at the Fermi level can be too high.", "These states are calculated without spin–orbit coupling, which would split Ba 5p and Pt 5d."], "values": {"filled_shells": {"Ba 5p": {"electrons_per_atom": 6.0, "centre_eV": -14.12, "lower_mark_eV": -14.4, "upper_mark_eV": -13.8}, "Pt 5d": {"electrons_per_atom": 9.3, "centre_eV": -3.19, "lower_mark_eV": -4.8, "upper_mark_eV": -1.7}, "Cu 3d": {"electrons_per_atom": 9.8, "centre_eV": -3.12, "lower_mark_eV": -4.2, "upper_mark_eV": -2.2}, "Ga 4s": {"electrons_per_atom": 1.4, "centre_eV": -7.27, "lower_mark_eV": -8.5, "upper_mark_eV": -2.7}, "Ga 4p": {"electrons_per_atom": 3.3, "centre_eV": -2.83, "lower_mark_eV": -5.6, "upper_mark_eV": -0.5}}, "states_at_the_fermi_level_per_eV_per_atom": 0.36, "mean_states_per_eV_per_atom_in_ranges_from_the_fermi_level": {"−1.5 to 0 eV": 0.33, "−0.3 to 0 eV": 0.28, "0 to 0.3 eV": 0.47, "0 to 1.5 eV": 0.52}, "shares_at_the_fermi_level_percent": {"Ba 5d": 32, "Cu 3d": 14, "Ga 4p": 9, "Pt 5d": 8, "Ga 4s": 2, "the rest": 34}, "states_at_the_fermi_level_per_eV_per_atom_of_its_element": {"Ba 5d": 0.57, "Pt 5d": 0.29, "Cu 3d": 0.085, "Ga 4s": 0.057, "Ga 4p": 0.33}}, "structure": {"cell": {"a": 6.296, "c": 17.314}, "sites": [["Ba", "6c", 0, 0, 0.2912], ["Pt", "3a", 0, 0, 0], ["Cu", "18h", 0.1294, 0.8706, 0.1222], ["Ga", "3b", 0, 0, 0.5]], "relaxed_in": "r²SCAN", "starting_structure": "a calculated one from the Alexandria database"}, "ground_state": {"method": "r²SCAN", "program": "our DFT code", "energy_above_hull_meV_per_atom": 93, "magnetic_order": "none"}, "notes_on_the_results": {"notes": ["Within 1.5 eV of the Fermi level the density of states, per eV and atom and averaged over about 0.1 eV, is highest (0.89) at the lower end of that range. Within 1.5 eV of the Fermi level it is lowest (0.12) at −1.10 eV."]}, "run_times": {"this_property": ["Our DFT code, r²SCAN single point with density of states, 2 runs (10 atoms, 7×7×7 k-mesh, 13×13×13 k-mesh for the density of states): 14 to 61 s each on 16 vCPUs.", "Of these, the runs added for the analysis of the shells (methods run: r²SCAN) used 3.7 vCPU-minutes.", "Of these, the runs added for the analysis of the Fermi level (methods run: r²SCAN) used 16 vCPU-minutes.", "A calculation may also rest on runs that weren't added for it."]}}